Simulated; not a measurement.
{"formula": "Ba2SrWO6", "space_group": "R-3", "property": "core-level shift in X-ray photoemission", "of": {"line": "Ba 3d", "reference": "barium, in space group 229"}, "method": {"name": "r²SCAN without spin–orbit coupling, with a core electron taken out of one atom in a supercell of 40 atoms, and the valence electrons relaxed (ΔSCF). Our own script subtracts the reference crystal's result", "program": "VASP 6.6.1, with our DFT code and pydefect 0.10.1 for a charged supercell's images", "known_error": "In our tests on 16 lines of oxides with a gap, 11 shifts were 0.4 to 1.5 eV above the measured ones, by 1.1 on average, and the others, which were Ti's and those of the narrow-gap Bi₂O₂Se, were up to 0.8 below them."}, "notes": ["The hole leaves the supercell charged. The screening part includes a correction of +0.58 eV for its periodic images, with the electrons' permittivity of 4.1 that our DFT code gives in r²SCAN.", "Counted from the valence band's top, as the known error's measurements of such crystals are too, a shift tells as much of that top as of the atom's charge. Counted from the Fermi level, as most spectra are, the line would lie higher by up to that top's real distance from the conduction band. The top is r²SCAN's, whose error differs between kinds of state, so a small shift between two crystals with unlike tops may be the functional's.", "A positive shift is a higher binding energy than the reference's. The initial-state part is from the level's depth in the ground state, and the screening part is positive where the hole is screened less well than in the reference. Satellites, vibrations and surfaces are left out.", "The level's depth is from the crystal's own cell, and the screening part from two runs of the supercell with the same settings, with the hole and without. There the hole's atom is a species of its own, and the others may have softer PAW files.", "The reference was calculated at its measured structure.", "The remaining notes are on the crystal's structure and ground state.", "In a wide-gap oxide of Ti, V, Nb, Ta, Mo or W, the gap in r²SCAN is typically 0 to 15% below the measured edge of absorption, by our tests."], "structure": {"cell": {"a": 6.125, "c": 14.634}, "sites": [["Ba", "6c", 0, 0, 0.2525], ["Sr", "3a", 0, 0, 0], ["W", "3b", 0, 0, 0.5], ["O", "18f", 0.0444, 0.4612, 0.2426]], "relaxed_in": "r²SCAN", "starting_structure": "a calculated one from the Materials Project"}, "values": {"binding_energy_from_the_valence_band_top_eV": 778.27, "binding_energy_shift_eV": -2.23, "initial_state_part_eV": -4.06, "screening_part_eV": 1.84, "counted_from": "the valence band's top", "reference_counted_from": "the Fermi level"}, "ground_state": {"method": "r²SCAN", "program": "our DFT code", "energy_above_hull_meV_per_atom": 0, "magnetic_order": "none"}, "run_times": {"this_property": ["Our DFT code, r²SCAN DFPT permittivity and Born charges with their ground state (10 atoms, 4×4×4 k-mesh, further k-points of its own for the field's response): 8 s on 16 vCPUs (AMD EPYC).", "pydefect, image-charge correction: 1 s on 4 vCPUs (AMD EPYC).", "Its runs, timed or not, include those on its reference."]}}